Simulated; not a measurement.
{"formula": "Ru2MoGa", "space_group": "P4/mmm", "property": "Mössbauer parameters", "of": {"nucleus": "99Ru"}, "method": {"name": "r²SCAN", "program": "dft", "known_error": "In our tests its isomer shifts missed 11 measured ones by 0.06 mm/s on average, of a range of 1.9."}, "notes": ["The parameters are for atoms at rest. Velocities are for the γ ray of 89.4 keV. The coupling is eQVzz, for the excited level's tabulated quadrupole moment Q of +231 mb (Stone, IAEA, INDC(NDS)-0833, 2021).", "The isomer shift is against Ru metal, from the density at the nucleus by a straight line that is fitted to the measured shifts of 11 sites. Four of those are complex ions, which we calculated in salts of our own choice. We haven't compared this nucleus's calculated couplings with measured ones."], "values": {"sites": {"Ru": {"isomer_shift_mm_per_s": -0.26, "quadrupole_coupling_mm_per_s": 0.14, "Vzz_1e21_V_per_m2": 1.81, "asymmetry": 0, "Vzz_axis": "along c"}}}, "structure": {"cell": {"a": 2.984, "c": 6.291}, "sites": [["Ru", "2g", 0, 0, 0.2607], ["Mo", "1c", 0.5, 0.5, 0], ["Ga", "1d", 0.5, 0.5, 0.5]], "relaxed_in": "r²SCAN", "starting_structure": "a calculated one from the Alexandria database"}, "ground_state": {"method": "r²SCAN", "program": "dft", "energy_above_hull_meV_per_atom": 30, "magnetic_order": "none"}, "notes_on_the_results": {"notes": ["By Löwdin's projections, Ru's d orbitals hold 7.38 electrons, and dxy + dx²−y² − (dxz + dyz)/2 − dz² is +0.03, with z along the axis of Vzz. These counts move charge from anions to cations, so they compare only between sites with like neighbours, and to about 0.03 electron. A positive imbalance makes Vzz more positive, but uneven p orbitals, which aren't counted, often outweigh it."]}, "run_times": {"this_property": ["r²SCAN single point with electric field gradients (4 atoms, 17,496 k-points): 13 s on 16 vCPUs (AMD EPYC).", "r²SCAN single point with electric field gradients (4 atoms, 6,498 k-points): 17 s on 4 vCPUs (AMD EPYC).", "r²SCAN single point (4 atoms, 3,584 k-points): 15 s on 4 vCPUs (AMD EPYC).", "Together these used 5.6 vCPU-minutes."]}}